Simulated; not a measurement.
{"formula": "CuZnCoF6", "space_group": "C2/c", "property": "electronic permittivity and Born charges", "method": {"name": "HSE06 perturbation theory, with the ions held, on the structure from r²SCAN+U (U = 2.3 eV on Co), in its magnetic order", "program": "dft", "known_error": "In our tests of HSE06 on 15 magnetic insulators, beside four in which it gave no value or didn't finish, the electronic permittivity was typically 6% from the measured one, and no crystal's mean error was much over 10%, except in two compounds of Eu, whose values were 20 and 51% too high."}, "notes": ["The indices and the reflectance, at normal incidence, hold well below the gap and above the vibrations, and the polarisability is by Clausius and Mossotti's relation. A single permittivity is a mean over directions, and the single index and the reflectance follow from the mean electronic permittivity. The principal indices are listed lowest first, and the birefringence is their spread.", "Tensors have x along a and y in the plane of a and b, and a Born tensor is that of the atom at its site's listed position, with a row for each direction of the field. An element's sites are numbered in the structure's order.", "The structure's stability wasn't tested in HSE06.", "The remaining notes are on the crystal's structure and ground state.", "r²SCAN+U can choose the wrong magnetic order, or give one to a crystal that really has none."], "caution": "Some of these results are doubtful; see the notes after them.", "values": {"electronic_permittivity": 2.45, "refractive_index": 1.56, "principal_refractive_indices": [1.542, 1.566, 1.586], "birefringence": 0.044, "reflectance_below_the_gap": 0.048, "electronic_polarisability_Å3_per_formula_unit": 7.97, "electronic_permittivity_tensor": [[2.51, 0, 0.02], [0, 2.45, 0], [0.02, 0, 2.38]], "born_charges_e": [{"site": "Cu", "mean": 2.27, "tensor": [[2.31, -0.19, 0.07], [-0.14, 2.16, 0.07], [0.09, 0.15, 2.35]]}, {"site": "Zn", "mean": 2.27, "tensor": [[2.37, 0, -0.03], [0, 2.42, 0], [0.04, 0, 2.02]]}, {"site": "Co", "mean": 2.19, "tensor": [[2.31, 0, 0.08], [0, 2.26, 0], [0.01, 0, 2.0]]}, {"site": "F1", "mean": -1.12, "tensor": [[-1.14, -0.09, 0.28], [-0.07, -1.13, 0.37], [0.29, 0.44, -1.1]]}, {"site": "F2", "mean": -1.13, "tensor": [[-1.19, 0, -0.47], [0.01, -1.11, -0.03], [-0.5, -0.01, -1.09]]}, {"site": "F3", "mean": -1.12, "tensor": [[-1.16, 0.09, 0.13], [0.09, -1.18, 0.31], [0.15, 0.3, -1.0]]}]}, "structure": {"cell": {"a": 5.088, "b": 9.118, "c": 8.843, "beta": 91.4}, "sites": [["Cu", "4a", 0, 0, 0], ["Zn", "4e", 0, 0.3217, 0.25], ["Co", "4e", 0, 0.653, 0.25], ["F", "8f", 0.1622, 0.1492, 0.3767], ["F", "8f", 0.1791, 0.4908, 0.3724], ["F", "8f", 0.1809, 0.1849, 0.8648]], "relaxed_in": "r²SCAN+U (U = 2.3 eV on Co)", "starting_structure": "a calculated one from the Alexandria database"}, "ground_state": {"method": "r²SCAN+U", "program": "dft", "energy_above_hull_meV_per_atom": 49, "magnetic_order": "antiferromagnetic", "kind_of_order_is_decided_in_this_method": false}, "notes_on_the_results": {"notes": ["Where the gap without exact exchange is narrow or closed, as it is here, HSE06's electronic permittivity can be far off.", "The remaining notes are on the crystal's structure and ground state.", "The crystal's relaxation began in space group P-31c with 18 atoms in the primitive cell, and didn't keep that symmetry.", "The magnetic order is undecided, since the lowest states are too close to rank with confidence.", "The crystal has moments on Cu, which has no U, and in our tests on such compounds the gap in r²SCAN+U was typically a third of HSE06's."]}, "run_times": {"this_property": ["HSE06 single point (36 atoms, 24 k-points, spin-polarised): 19 min on 16 vCPUs (AMD EPYC).", "HSE06 DFPT permittivity and Born charges with their ground state (36 atoms, 24 k-points, further k-points of its own for the field's response, spin-polarised): 21 min on 32 vCPUs (AMD EPYC).", "Together these used 16 vCPU-hours."]}}